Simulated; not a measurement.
{"material": "amorphous Si₉₅Mg₅ oxide", "nominal_atomic_percent": {"Mg": 1.69, "O": 66.1, "Si": 32.2}, "how_its_cells_were_made": "The learned potential PET-MAD-S 1.6 cooled 6 melts of about 100 atoms (starting temperature 4000 to 4500 K) at 88 to 99 K/ps, with its pressure corrected to DFT's, to 45% of their starting temperature, and then to 300 K in a few ps. VASP, in r²SCAN+rVV10 without spin, then relaxed each glass's atoms and volume at 0 K. Springs kept the hot anions from pairing. So fast a quench leaves more disorder than a real glass has, and the composition may really crystallise or unmix.", "cell": "Number 4 of 6. One cell's values scatter about the glass's.", "atoms_in_the_cell": {"Mg": 2, "O": 66, "Si": 32}, "structure": {"method": "A learned potential's quench, last relaxed in r²SCAN+rVV10 by our DFT code.", "cubic_cell_side_angstrom": 11.423, "positions_angstrom": {"Mg": [[10.81, 7.39, 2.89], [0.94, 6.24, 4.75]], "O": [[7.9, 5.43, 1.5], [6.11, 5.55, 6.3], [9.36, 0.59, 11.06], [4.97, 10.67, 10.6], [10.07, 8.82, 6.05], [11.38, 3.95, 7.16], [5.69, 8.2, 6.7], [5.33, 4.6, 1.21], [8.94, 7.82, 1.5], [4.02, 2.11, 7.25], [8.68, 1.63, 2.08], [7.41, 6.86, 10.87], [10.78, 1.9, 5.67], [8.32, 2.09, 4.72], [5.04, 10.58, 8.02], [3.8, 5.12, 7.4], [3.43, 6.25, 0.38], [8.75, 0.98, 7.18], [5.36, 5.61, 9.57], [0.12, 5.67, 2.56], [0.43, 4.12, 4.56], [3.89, 1.14, 4.72], [1.21, 9.71, 2.03], [7.03, 3.49, 2.95], [1.91, 2.51, 5.86], [5.4, 8.89, 0.95], [3.54, 3.69, 9.46], [0.31, 10.28, 4.5], [10.91, 0.21, 1.7], [0.69, 4.77, 0.02], [7.25, 6.88, 8.28], [7.16, 0.12, 9.2], [10.33, 6.65, 4.62], [2.85, 3.69, 1.02], [9.67, 9.1, 3.45], [9.42, 10.43, 8.88], [1.7, 11.35, 0.06], [3.2, 8.65, 10.85], [0.49, 3.11, 2.08], [0.98, 7.26, 11.02], [9.36, 11.18, 4.99], [5.56, 8.24, 9.81], [0.02, 5.67, 9.12], [5.08, 1.55, 9.47], [0.07, 0.46, 9.48], [4.29, 3.72, 5.25], [3.45, 5.59, 2.79], [3.97, 6.34, 5.1], [8.49, 10.5, 1.55], [7.41, 10.14, 7.02], [1.13, 6.22, 6.64], [2.84, 6.37, 9.38], [1.22, 7.92, 3.79], [2.8, 10.18, 4.22], [5.19, 10.42, 5.46], [8.0, 7.27, 5.77], [9.97, 6.31, 7.19], [10.96, 9.95, 11.18], [2.53, 1.23, 9.22], [4.95, 10.7, 2.93], [4.5, 8.1, 3.24], [9.64, 3.8, 3.2], [1.02, 2.34, 11.04], [9.93, 6.17, 11.26], [6.99, 8.94, 3.0], [6.0, 5.94, 3.33]], "Si": [[5.82, 9.82, 6.81], [8.54, 6.54, 0.53], [0.52, 10.63, 0.91], [0.41, 3.12, 5.86], [9.62, 7.23, 5.91], [10.27, 11.03, 10.12], [9.36, 0.43, 1.26], [3.89, 5.21, 8.99], [6.77, 6.97, 6.74], [5.56, 0.02, 9.31], [6.57, 4.86, 2.24], [3.75, 4.99, 1.31], [11.41, 5.58, 7.51], [8.43, 2.74, 3.24], [9.31, 1.22, 5.68], [8.21, 11.13, 8.04], [1.37, 0.98, 10.28], [10.22, 9.86, 4.83], [3.76, 2.2, 8.84], [4.56, 5.14, 6.01], [2.58, 7.16, 10.77], [6.39, 6.87, 9.64], [1.46, 9.49, 3.66], [0.0, 5.98, 10.68], [5.45, 9.2, 2.53], [3.51, 2.36, 5.74], [4.49, 6.53, 3.59], [1.27, 3.47, 0.71], [8.45, 9.13, 2.36], [11.19, 4.21, 3.05], [4.76, 9.11, 10.91], [4.18, 11.0, 4.35]]}}, "density": {"method": "The volume that VASP's r²SCAN+rVV10 gave after the learned potential's quench.", "known_error": "It was 4% from the measured density (root mean square) in 45 oxide glasses and dense films.", "g_per_cm3": 2.23}, "thermal_conductivity": {"method": "Calculated by the harmonic theory of Allen and Feldman, in r²SCAN+rVV10 without spin, by our plane-wave PAW DFT code. That relaxed the cell's atoms again at its volume, to 0.003 eV/Å, and found its force constants by perturbation theory, at 500 eV and Γ. They were interpolated to 4×4×4 wavevectors, with the long-ranged forces of the Born charges. A mode's diffusivity sums its couplings to the others by the heat flux, and we gave that sum's delta function a Gaussian's standard deviation of 1.5 meV, which is four spacings of the lower half of the modes. The modes have Bose–Einstein statistics, and the structure is frozen at every temperature. Anharmonicity, the long free paths of sound waves, any electrons' heat and a film's interfaces are left out.", "known_error": "It usually reads low, and it failed its check on films. For about 55 bulk oxide glasses at room temperature, it gave a median 0.8 of the measured value, and 0.65 to 1.1 for eight in ten. About a quarter of those were measured as diffusivities, which we multiplied by our own heat capacities. For 19 oxide and nitride films the median was 0.8 too, but that range was 0.5 to 1.6, and it predicted the changes between one laboratory's films no better than assuming none. In–Zn and In–Ga–Zn oxides read 0.45 to 0.75, and no oxide of Hf or Zr could be checked. Other temperatures are nearly unchecked, and the cold values can be much lower still, as Si₃N₄'s was at 100 K.", "at_300_k_w_per_m_k": 0.967, "along_x_y_and_z_at_300_k_w_per_m_k": [0.955, 0.927, 1.02], "by_temperature_w_per_m_k": {"100 K": 0.488, "150 K": 0.675, "200 K": 0.804, "250 K": 0.897, "300 K": 0.967, "400 K": 1.06, "500 K": 1.12, "600 K": 1.16}}, "dielectric_response": {"method": "Perturbation theory in r²SCAN+rVV10 by our DFT code, on a shifted 2×2×2 mesh, with the ions' part from the harmonic modes at Γ. One soft mode can dominate that part in a cell.", "known_error": "These weren't themselves checked against measurements. In 356 oxide cells both constants were a median 2% above those of a method in VASP, whose static constant erred by about 25% against measured oxides. That one was 1.6 to 1.8 times too high for five of nine films with much La or Zr, and only 0.4 to 0.6 of the four highest measured constants, those of Nb₂O₅, SrTa₂O₆, LaLuO₃ and a bismuth borate.", "electronic_dielectric_constant": 2.15, "static_dielectric_constant": 4.09, "mean_born_charges_e": {"Mg": 1.96, "O": -1.61, "Si": 3.2}}, "run_times": ["r²SCAN+rVV10 relaxation, perturbation theory with a field and Allen–Feldman sums in our DFT code (100 atoms): 391 s on 16 vCPUs (AMD EPYC)."]}